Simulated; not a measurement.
{"formula": "Li6CaI8", "space_group": "Fm-3m", "property": "Bader charges", "method": {"name": "r²SCAN+rVV10, with Bader's analysis of the density", "program": "our DFT code", "known_error": "In our tests on over 100 crystals, our DFT code's and VASP's mean charges of an element differed by 0.01 e in the median, and by about 0.3 e at most, in perchlorates, where our DFT code's match a calculation with all the electrons."}, "notes": ["Sites are numbered by element in the order of the structure's list, and are given only where an element's atoms differ by 0.05 e or more.", "A Bader charge is not an oxidation state: in a salt it's usually smaller, and in an alloy it also counts how the atoms share the space.", "Our own script averages the atoms' charges, and gives any maximum of the density on a bond between two like atoms of a non-metal or metalloid to those atoms.", "The values leave out spin–orbit coupling.", "The remaining notes are on the crystal's structure and ground state.", "The gap of a halide in r²SCAN+rVV10 is typically 25 to 35% too narrow, by our tests.", "With spin–orbit coupling a gap in r²SCAN+rVV10 is usually too narrow, so it needn't be nearer the real one than the gap without."], "structure": {"cell": {"a": 12.057}, "sites": [["Li", "24d", 0, 0.25, 0.25], ["Ca", "4a", 0, 0, 0], ["I", "8c", 0.25, 0.25, 0.25], ["I", "24e", 0.2553, 0, 0]], "relaxed_in": "r²SCAN+rVV10", "starting_structure": "a calculated one from the Alexandria database"}, "values": {"mean_charges_e": {"Li": 0.91, "Ca": 1.5, "I": -0.87}, "charges_of_unlike_sites_e": {"I1": -0.91, "I2": -0.86}, "mean_basin_volumes_Å3": {"Li": 4.3, "Ca": 13.9, "I": 49.8}}, "ground_state": {"method": "r²SCAN+rVV10", "program": "our DFT code", "energy_above_hull_meV_per_atom": 8, "magnetic_order": "none"}, "run_times": {"this_property": ["Our DFT code, r²SCAN+rVV10 single point with Bader charges (15 atoms, 5×5×5 k-mesh): 13 s on 4 vCPUs (AMD EPYC)."]}}